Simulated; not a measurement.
{"formula": "Zr3Zn3N", "space_group": "Fd-3m", "property": "surface energy and work function", "of": {"face": "(1 1 1)", "terminations": ["3 Zr, with ZnN3 at 0.43 Å beneath it as cut", "3 Zn, with 3 Zr at 0.12 Å beneath it as cut"]}, "method": {"name": "r²SCAN on a slab", "program": "dft", "known_error": "In our r²SCAN tests, work functions were 0.2 eV too low on average and up to 0.7 (37 faces of 16 crystals), and five elements' mean surface energies within 21% of measurement; compounds' are untested."}, "notes": ["The surface stress is rough: in our test on one face of a metal, it went from 0.8 to 1.9 N/m with the mesh and the thickness.", "The cut breaks 23.7 Zr–Zn (2.91 to 3.13 Å), 19.0 Zr–Zr (3.20 Å), 4.7 Zn–Zn (2.59 Å) and 4.7 Zr–N (2.26 Å) bonds per nm², for the two new faces together.", "The slab's two sides differ, so its energy and stress are their means, and any pair of numbers is in the order of the terminations.", "The slab is bare and stoichiometric. A learned potential (PET-OMat) chose its cut and starting positions, from which r²SCAN relaxed it, with its middle held. A reconstruction may have been missed, and no other thickness was tried."], "values": {"mean_surface_energy_J_per_m2": 1.8, "work_function_eV": [3.34, 4.0], "mean_tensile_surface_stress_averaged_over_directions_N_per_m": 2.6, "outer_atoms_move_out_from_slab_middle_A": [{"Zr": -0.08}, {"Zn": -0.11}]}, "structure": {"origin_choice": 2, "cell": {"a": 12.081}, "sites": [["Zr", "48f", 0.4377, 0.125, 0.125], ["Zn", "16c", 0, 0, 0], ["Zn", "32e", 0.2051, 0.2051, 0.2051], ["N", "16d", 0.5, 0.5, 0.5]], "relaxed_in": "r²SCAN", "starting_structure": "a calculated one from the Materials Project", "slab": {"atoms": 56, "thickness_A": 14.0, "surface_cell": {"a": 8.54, "b": 8.54, "gamma": 120.0}}}, "ground_state": {"method": "r²SCAN", "program": "dft", "energy_above_hull_meV_per_atom": 0, "magnetic_order": "none"}, "notes_on_the_results": {"notes": ["Another cut of this face gives 1.88 J/m², as the mean of its two sides."]}, "run_times": {"this_property": ["The learned potential PET-OMat, first guess at the structure, which DFT may not use (28 atoms): 8 s on 4 vCPUs (Intel Xeon).", "The learned potential PET-OMat, screening and relaxations of candidate slabs, 4 runs: from 67 s (at most 112 atoms, 1 face) to 4.3 min (at most 112 atoms, 6 faces) on 16 vCPUs (AMD EPYC), summing to 10 min.", "r²SCAN relaxation in a fixed cell, 6 runs (cell with vacuum): from 49 s (56 atoms, 25 k-points, 5 steps) to 2.8 min (84 atoms, 15 k-points, 6 steps) on 16 vCPUs (AMD EPYC), summing to 9.8 min.", "r²SCAN single point, 9 runs: from 46 s (56 atoms, 49 k-points, cell with vacuum) to 3.0 min (84 atoms, 35 k-points, cell with vacuum) on 16 vCPUs, summing to 14 min.", "Together these used 9.2 vCPU-hours.", "These runs were for 6 cuts of its faces together."]}}